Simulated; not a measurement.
{"formula": "Fe2OF2", "space_group": "C2/c", "property": "magnetic ground state among collinear orders", "method": {"name": "r²SCAN+U (U = 2.5 eV on Fe)", "program": "dft", "known_error": "On oxides and halides with a U in our tests, it told rightly whether a magnet has a net moment or is an antiferromagnet in 158 of 184, missed measured ordered moments by 0.3 μB on average, and gave an order to 10 of 11 that really have none. Its competing phases and elements may have used any of our builds. Put on one zero, their energies agreed within 0.13 meV per atom in nine of ten, but about one magnetic run in fifty ended in another state."}, "notes": ["The moments are spins alone, and a site's is that within a sphere whose radius is about 0.4 of its atom's shortest bond.", "A label such as Fe1 counts that element's sites, in the structure's order.", "In our tests on five chlorides and bromides, the gap in r²SCAN with a U was up to 1.5 eV too narrow. We have tested no fluoride, whose gap may be several eV too narrow."], "caution": "Some of these results are doubtful; see the notes after them.", "values": {"magnetic_order": "antiferromagnetic", "kind_of_order_is_decided_in_this_method": true, "net_moment_μB_per_formula_unit": 0.0, "site_moments_μB": {"Fe1": [3.32, -3.32], "Fe2": [3.4, -3.4], "Fe3": [3.34, -3.34]}, "list_of_orders": [{"order": "the ground state's order (spins opposed in all of the Fe1–Fe1 pairs at 2.90 Å, none of the Fe3–Fe3 pairs at 2.92 Å, all of the Fe2–Fe3 pairs at 2.98 Å, none of the Fe3–Fe3 pairs at 3.28 Å, all of the Fe1–Fe2 pairs at 3.73 Å, all of the Fe1–Fe3 pairs at 3.77 Å and all at 3.96 Å)", "energy_meV_per_magnetic_atom": -51}, {"order": "spins opposed in all of the Fe1–Fe1 pairs at 2.90 Å, all of the Fe3–Fe3 pairs at 2.92 Å, none of the Fe2–Fe3 pairs at 2.98 Å, all of the Fe3–Fe3 pairs at 3.28 Å, all of the Fe1–Fe2 pairs at 3.73 Å, none of the Fe1–Fe3 pairs at 3.77 Å and none at 3.96 Å", "energy_meV_per_magnetic_atom": -46}, {"order": "spins opposed in all of the Fe1–Fe1 pairs at 2.90 Å, none of the Fe3–Fe3 pairs at 2.92 Å, all of the Fe2–Fe3 pairs at 2.98 Å, all of the Fe3–Fe3 pairs at 3.28 Å, all of the Fe1–Fe2 pairs at 3.73 Å, all of the Fe1–Fe3 pairs at 3.77 Å and none at 3.96 Å", "energy_meV_per_magnetic_atom": -43}, {"order": "parallel spins", "energy_meV_per_magnetic_atom": 0}]}, "structure": {"cell": {"a": 9.315, "b": 5.336, "c": 14.155, "beta": 91.74}, "sites": [["Fe", "8f", 0.0094, 0.0387, 0.3525], ["Fe", "8f", 0.1372, 0.4549, 0.6881], ["Fe", "8f", 0.1521, 0.4996, 0.4793], ["O", "4e", 0, 0.7841, 0.25], ["O", "8f", 0.0145, 0.3676, 0.0902], ["F", "8f", 0.1758, 0.1987, 0.2557], ["F", "8f", 0.1598, 0.1621, 0.5767], ["F", "8f", 0.1914, 0.1335, 0.9208]], "relaxed_in": "r²SCAN+U (U = 2.5 eV on Fe)", "starting_structure": "a calculated one from the Materials Project"}, "ground_state": {"method": "r²SCAN+U", "program": "dft", "energy_above_hull_meV_per_atom": 43}, "notes_on_the_results": {"notes": ["By their coarse meshes of k-points, the list's energies can be several meV off.", "The lowest calculated mixture of competing phases rests on the fitted energy of Fe, with which that metal's compounds are usually off by 0.1 eV for each of its atoms, and seldom by over 0.3. Alloys and other metal-rich compounds of Fe are left out in r²SCAN+U, and one of them might lower the mixture.", "Spins are opposed in all of the Fe1–Fe1 pairs at 2.90 Å and in none of the Fe3–Fe3 pairs at 2.91 Å. The spins form alternating (001) layers, 2.4 Å apart.", "This is the lowest state found from 69 collinear starts. The list's distances and energies, per Fe, are from rougher runs with fewer k-points, on the structure relaxed from parallel spins. With the two compared states relaxed and with the full k-points, this state lies 53 meV per Fe below parallel spins. The list leaves out further states, from −43 up.", "The electrons with a U may settle in several states, and this is the lowest that a search found in this cell."]}}